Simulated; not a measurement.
{"formula": "C16H12Ca3N2O16", "space_group": "P-1", "property": "Bader charges", "method": {"name": "r²SCAN+rVV10, with Bader's analysis of the density", "program": "our DFT code", "known_error": "In our tests on over 100 crystals, our DFT code's and VASP's mean charges of an element differed by 0.01 e in the median, and by about 0.3 e at most, in perchlorates, where our DFT code's match a calculation with all the electrons."}, "notes": ["Sites are numbered by element in the order of the structure's list, and are given only where an element's atoms differ by 0.05 e or more.", "A Bader charge is not an oxidation state: in a salt it's usually smaller, and in an alloy it also counts how the atoms share the space.", "Our own script averages the atoms' charges, and gives any maximum of the density on a bond between two like atoms of a non-metal or metalloid to those atoms.", "The remaining notes are on the crystal's structure and ground state.", "The gap in r²SCAN+rVV10 is typically 20 to 30% too narrow, by our tests."], "structure": {"cell": {"a": 6.642, "b": 8.604, "c": 10.002, "alpha": 108.58, "beta": 99.48, "gamma": 98.48}, "sites": [["Ca", "1a", 0, 0, 0], ["Ca", "2i", 0.4442, 0.4418, 0.6706], ["C", "2i", 0.0754, 0.6053, 0.3471], ["C", "2i", 0.1562, 0.7916, 0.4182], ["C", "2i", 0.1711, 0.8707, 0.5655], ["C", "2i", 0.2168, 0.8868, 0.3365], ["C", "2i", 0.2556, 0.0418, 0.6266], ["C", "2i", 0.291, 0.0589, 0.4066], ["C", "2i", 0.2855, 0.139, 0.7856], ["C", "2i", 0.3501, 0.1754, 0.328], ["O", "2i", 0.0855, 0.7365, 0.9418], ["O", "2i", 0.0962, 0.4571, 0.6363], ["O", "2i", 0.1901, 0.5265, 0.2737], ["O", "2i", 0.2139, 0.0639, 0.8614], ["O", "2i", 0.2991, 0.1169, 0.192], ["O", "2i", 0.3819, 0.2905, 0.8301], ["O", "2i", 0.4464, 0.3234, 0.4046], ["O", "2i", 0.4666, 0.6621, 0.8919], ["N", "2i", 0.315, 0.133, 0.5487], ["H", "2i", 0.0198, 0.3563, 0.1326], ["H", "2i", 0.1228, 0.8003, 0.6317], ["H", "2i", 0.2196, 0.7135, 0.9212], ["H", "2i", 0.2057, 0.8284, 0.2214], ["H", "2i", 0.4459, 0.2418, 0.1185], ["H", "2i", 0.4724, 0.3369, 0.0106]], "relaxed_in": "r²SCAN+rVV10", "starting_structure": "a measured one from the Crystallography Open Database"}, "values": {"mean_charges_e": {"Ca": 1.67, "C": 0.79, "O": -1.29, "N": -1.35, "H": 0.47}, "charges_of_unlike_sites_e": {"C1": 1.79, "C2": -0.03, "C3": -0.01, "C4": -0.02, "C5": 0.55, "C6": 0.56, "C7": 1.77, "C8": 1.75, "H1": 0.63, "H2": 0.12, "H3": 0.63, "H4": 0.13, "H5": 0.63, "H6": 0.64}, "mean_basin_volumes_Å3": {"Ca": 11.9, "C": 7.4, "O": 17.8, "N": 12.5, "H": 3.3}}, "ground_state": {"method": "r²SCAN+rVV10", "program": "our DFT code", "energy_above_hull_meV_per_atom": 135, "magnetic_order": "none"}, "notes_on_the_results": {"notes": ["The basins leave out 3% of the cell, where the density is under 0.001 electrons per bohr³."]}, "run_times": {"this_property": ["Our DFT code, r²SCAN+rVV10 single point with Bader charges (49 atoms, 96 k-points): 46 s on 16 vCPUs (AMD EPYC)."]}}